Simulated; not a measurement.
{"formula": "(NH4)2HgCl4·H2O", "space_group": "Pbam", "property": "Bader charges", "method": {"name": "r²SCAN+rVV10, with Bader's analysis of the density", "program": "our DFT code", "known_error": "In our tests on over 100 crystals, our DFT code's and VASP's mean charges of an element differed by 0.01 e in the median, and by about 0.3 e at most, in perchlorates, where our DFT code's match a calculation with all the electrons."}, "notes": ["Sites are numbered by element in the order of the structure's list, and are given only where an element's atoms differ by 0.05 e or more.", "A Bader charge is not an oxidation state: in a salt it's usually smaller, and in an alloy it also counts how the atoms share the space.", "Our own script averages the atoms' charges, and gives any maximum of the density on a bond between two like atoms of a non-metal or metalloid to those atoms.", "The values leave out spin–orbit coupling.", "The remaining notes are on the crystal's structure and ground state.", "In a crystal of molecules, the gap in r²SCAN+rVV10 was typically 35 to 45% narrower than by G₀W₀ in our tests."], "values": {"mean_charges_e": {"N": -1.16, "H": 0.52, "Hg": 0.91, "O": -1.24, "Cl": -0.63}, "charges_of_unlike_sites_e": {"H1": 0.48, "H2": 0.48, "H3": 0.49, "H4": 0.5, "H5": 0.48, "H6": 0.6, "H7": 0.52, "Cl1": -0.64, "Cl2": -0.74, "Cl3": -0.57}, "mean_basin_volumes_Å3": {"N": 14.4, "H": 2.6, "Hg": 22.2, "O": 17.7, "Cl": 31.1}}, "structure": {"cell": {"a": 8.449, "b": 11.803, "c": 8.788}, "sites": [["N", "4g", 0.0762, 0.3493, 0], ["N", "4h", 0.1025, 0.2983, 0.5], ["H", "4g", -0.0093, 0.7226, 0], ["H", "4g", 0.1928, 0.3272, 0], ["H", "4h", 0.1652, 0.3731, 0.5], ["H", "4h", 0.1785, 0.2299, 0.5], ["H", "8i", 0.0322, 0.2914, 0.4053], ["H", "8i", 0.0877, 0.5208, 0.3112], ["H", "8i", 0.0512, 0.3971, 0.0955], ["Hg", "4e", 0, 0, 0.2207], ["O", "4f", 0, 0.5, 0.2442], ["Cl", "4g", 0.2052, 0.0765, 0], ["Cl", "4h", 0.252, 0.5534, 0.5], ["Cl", "8i", 0.123, 0.8156, 0.246]], "relaxed_in": "r²SCAN+rVV10", "starting_structure": "a measured one from the Crystallography Open Database"}, "ground_state": {"method": "r²SCAN+rVV10", "program": "our DFT code", "energy_above_hull_meV_per_atom": 0, "magnetic_order": "none"}, "notes_on_the_results": {"notes": ["The remaining notes are on the crystal's structure and ground state.", "Its volume ends 6% smaller than in the measured structure from which it began. The calculation leaves out thermal and zero-point expansion."]}, "run_times": {"this_property": ["Our DFT code, r²SCAN+rVV10 single point with Bader charges (72 atoms, 54 k-points): 73 s on 16 vCPUs (Intel Xeon)."]}}